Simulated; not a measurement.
{"formula": "Ga7AlP8", "space_group": "F-43m", "property": "point defect", "of": {"defect": "interstitial H"}, "method": {"name": "r²SCAN supercell at one k-point, searched from several starting structures in PBEsol, corrected for its size, and set against HSE06's band edges", "program": "VASP 6.6.1, with our DFT code for the band edges and the permittivity, and pydefect 0.10.1 for the correction", "known_error": "Hydrogen's levels were 0.07 eV from measured ones on average in eight semiconductors; formation energies were 0.5 eV off for Schottky and Frenkel pairs, nearly all in halides, and a like calculation of neutral oxygen vacancies was 0.8 eV off."}, "notes": ["H₂ is taken as no richer than at 1000 K and 1 bar, and all else is at 0 K.", "Only its likeliest places were calculated, so a lower one may have been missed. Only the nearest neighbours are listed, so longer bonds may be left out.", "The remaining notes are on the crystal's structure and ground state.", "The gap in r²SCAN is typically 20 to 30% too narrow, by our tests."], "structure": {"cell": {"a": 10.912}, "sites": [["Ga", "4a", 0, 0, 0], ["Ga", "24g", 0.0001, 0.25, 0.25], ["Al", "4b", 0.5, 0.5, 0.5], ["P", "16e", 0.375, 0.375, 0.375], ["P", "16e", 0.875, 0.875, 0.875]], "relaxed_in": "r²SCAN", "starting_structure": "an ordered model of a disordered alloy, made by putting other elements into a structure from the Materials Project or the Crystallography Open Database and relaxing it with the learned potential PET-OMat"}, "values": {"host_band_gap_eV": 2.27, "stable_charges": [1, -1], "transition_levels": [{"charges": "+1/-1", "above_valence_band_eV": 1.21, "below_conduction_band_eV": 1.06}], "formation_energy_with_fermi_level_at_valence_band_top_eV": {"+1": 1.06, "-1": 3.48}, "formation_energy_with_fermi_level_in_mid_gap_eV": 2.19, "growth_for_these_energies": {"favours_the_defect": "most", "chemical_potentials_from_elements_at_0_K_eV": {"H": -0.71}, "in_equilibrium_with": ["H₂ gas at 1000 K and 1 bar"]}}, "ground_state": {"method": "r²SCAN", "program": "our DFT code", "energy_above_hull_meV_per_atom": 2, "magnetic_order": "none"}, "notes_on_the_results": {"notes": ["Charges from +1 to −1 were calculated, in a supercell of 64 atoms whose images lie 10.9 Å apart. There, at one mean-value k-point, away from Γ, VASP relaxed 13 defect structures with PBEsol, and then, with r²SCAN, the best at each charge that the defect held. A relaxation stops, often at its first step in the second functional, once it is predicted to gain under 4 meV more in the first or 8 meV in the second, and that gain is counted. One that runs out of steps may have up to 50 meV left. The size correction (after Kumagai and Oba) uses a static permittivity of 11.2.", "Aligned by the mean electrostatic potential, HSE06's valence-band top lies 0.26 eV below r²SCAN's, and its conduction-band bottom 0.14 eV above r²SCAN's, whose gap is 1.87 eV with the supercell's settings. Unless it is said below, a deep level stays put while those edges move, so its depth changes by that edge's shift.", "The level (+1/−1) takes more than one electron at once (negative U), and there the charge 0 lies 0.41 eV higher with its electron self-trapped (and its self-interaction taken out).", "At a charge of +1, it has 1 P at 1.40 Å. At a charge of −1, it has 1 Al at 1.72 Å.", "The following capture's numbers are only for information, and aren't settled, since one of its two states is never stable. At a charge of 0 the defect can capture a hole from the valence-band top, which frees 1.62 eV. The atoms then move, by 2.5 amu^½ Å in mass-weighted distance, and give 0.38 eV to phonons, so the emission peaks at 1.23 eV. Of that relaxation, 0.03 eV is the correction for the cell's size, mostly for the ions' polarisation beyond it. The motion and its forces are only those within the cell. By the forces that set off that motion, the phonons' mean energy is 164 meV, and so the Huang–Rhys factor is 2.3. That makes the band 0.59 eV wide at half its height in the cold, and 0.59 eV at 300 K. The two states' parabolas cross 1.00 eV up, which is the classical barrier to capture without light. Any error in HSE06's gap passes into these energies. This capture is at the level (+1/0), 1.62 eV above the valence-band top and 0.65 eV below the conduction-band bottom. That isn't among the levels above, since the state at a charge of 0 misses being stable by 0.41 eV where it comes nearest. In that state the electron traps itself. 29% of its orbital is on one Ga, with 28% on one P nearby. The Ga's 3 bonds to P, of 2.30 Å, lengthen by 0.02 Å. The Ga moves 0.21 Å relative to those neighbours. Another bond of 1.40 Å, between one H and one P, lengthens by 0.17 Å. Farther out, one H at 1.89 Å moves most, by 0.45 Å.", "With the Fermi level at the valence-band top, the formation energy is 2.67 eV at a charge of 0. By these runs that charge is never stable."]}, "run_times": {"this_property": ["Our DFT code, r²SCAN single point (16 atoms, 3×3×3 k-mesh): 6 s on 4 vCPUs (AMD EPYC).", "Our DFT code, HSE06 single point with band energies (16 atoms, 3×3×3 k-mesh, bands at 2 k-points): 29 s on 16 vCPUs (AMD EPYC).", "Our DFT code, r²SCAN single point with band energies (16 atoms, 4×4×4 k-mesh, bands at 4 k-points): 12 s on 4 vCPUs (AMD EPYC).", "Our DFT code, r²SCAN DFPT Γ-point phonons, permittivity and Born charges with their ground state (16 atoms, 4×4×4 k-mesh, 4×4×4 k-mesh for the density and further k-points of its own for the field's response): 49 s on 16 vCPUs (AMD EPYC).", "pydefect, finite-size charge corrections, 17 runs: 2 to 3 s each on 4 vCPUs, summing to 35 s.", "Its runs, timed or not, include those on the perfect crystal, and any on an element, but not those behind its hull of competing phases."]}}